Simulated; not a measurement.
{"reaction": "HfMeCl3 → HfCl3 + Me", "what": "Loss of Me from trichloro(methyl)hafnium as a radical, in the gas", "ligands": {"Me": "methyl"}, "about": "Each species is calculated as one uncharged molecule in vacuum, in its lowest form found, whatever its form in a real solid, liquid or vapour. Molecules are chosen to fill series, and some have never been made.", "series": ["Loss of Me from MMeCl3 as a radical, in the gas", "Loss of X from HfCl3X as a radical, in the gas", "Loss of Me from HfMeZ3 as a radical, in the gas"], "method": {"program": "The DFT code, in Gaussian basis sets, with all electrons and scalar relativity (X2C).", "structures": "Shapes, conformers and spins were searched with the learned potential OrbMol-v2. The lowest few of each spin were then relaxed in PBE0-D3(BJ), which also gave the harmonic vibrations. That used x2c-TZVPPall on C and H, and the energies' basis on other atoms.", "energies": "Single points on those structures, each with a search for lower electronic states, in x2c-TZVPPall (quadruple zeta from K on) with added diffuse functions, and with no counterpoise correction. Open shells are unrestricted, and so is a singlet where that lowers it. Each species has the spin that is lowest in ωB97M-V, which is the main method. ωB97M(2) is a double hybrid. Its second-order term can fail badly for a partly filled d shell, above all in the first row.", "CCSD(T)": "On restricted Hartree–Fock orbitals, in x2c-TZVPPall, plus MP2's change on going to x2c-QZVPPall with added diffuse functions. Hf to Hg instead have cc-pwCVTZ-PP and cc-pwCVQZ-PP, with core potentials. The valence is correlated, with any shells just under it, and the rest is frozen. It isn't extrapolated to a complete basis.", "thermal_terms": "An ideal gas at 1 bar, of rigid rotors with PBE0-D3(BJ)'s unscaled harmonic vibrations. The entropy of modes under about 100 cm⁻¹ is damped by Grimme's formula. Only one conformer counts, so entropies and free energies of floppy molecules are rough. All the methods share these terms, and the spin–orbit shift.", "charges_and_bond_orders": "Intrinsic charges and spin populations come from the DFT code's own form of intrinsic atomic orbitals, and bond orders are Wiberg–Mayer indices in similar orbitals.", "spin_orbit_coupling": "Its shift is that of self-consistent two-component PBE0, in a triple-zeta basis with spin–orbit core potentials on heavy atoms. A light degenerate radical has its first-order lowering instead, and a free F, Cl or Br atom has its hydride's shift plus that lowering (an atom's from the DFT code's built-in PBE atom)."}, "check_against_measurements": "This reaction counts as unchecked, as the check had too few cases like it. On 30 measured transition metals' bond enthalpies (nearly all to F, Cl or methyl, and none of them to Zr or Hf), ωB97M-V is off by a mean of 18 kJ/mol (4.8%), and passes the marks that were set beforehand.", "check_of_the_search": "Of 139 random reactions that were searched again, with 2.5 times the effort and other random starts, 0 of 263 species and 2 of 32 saddles came out over 4 kJ/mol lower. The largest fall in a barrier was 41 kJ/mol (13%). The reaction enthalpies moved by a mean of 0.1 kJ/mol (0.04%). That leaves out 1 whose repeat hadn't ended.", "products_less_reactants": {"enthalpy_at_298_K_kJ_per_mol": {"ωB97M-V": 326.6, "PBE0-D3(BJ)": 317.9, "r²SCAN-D4": 307.0, "ωB97M(2)": 327.0, "CCSD(T)": 321.0}, "agreement": "The 5 values agree on its sign. They span 20 kJ/mol, or 6% of ωB97M-V's.", "its_parts_kJ_per_mol": {"ωB97M-V electronic energy": 336.1, "spin–orbit shift": -0.3, "PBE0-D3(BJ) zero-point energy": -12.8, "heating to 298 K": 3.6}, "PBE0-D3(BJ)_entropy_at_298_K_J_per_mol_K": 149, "ωB97M-V_Gibbs_energy_at_1_bar_kJ_per_mol": {"298 K": 282, "500 K": 252, "700 K": 223}, "D3(BJ)_dispersion's_part_of_PBE0's_value_kJ_per_mol": 8.2}, "the_broken_bond_in_PBE0-D3(BJ)": {"ligand": "Me", "distances_Å": {"Hf–C": 2.162}, "bond_order": 0.93, "relaxed_force_constant_N_per_m": 221, "ligand's_intrinsic_charge_e": -0.33, "ligand's_Bader_charge_e": -0.49, "electronic_energy_to_part_the_unrelaxed_fragments_kJ_per_mol": 379, "their_relaxation_afterwards_kJ_per_mol": {"the rest": -16, "the ligand": -36}}, "ceilings_on_the_rate": {"method": "A rough ceiling, as no path was searched: the equilibrium constant, times the rate at which the two products would rejoin if every collision of hard spheres 5 Å across did so, and at most kT/h. A barrier to rejoining, a change of spin or the need to line up makes the real rate lower, perhaps by powers of ten. It's the forward rate alone, in the high-pressure limit, so a small molecule at a reactor's pressure can be far slower, and a surface far faster. The rates aren't checked against measurements, and an error of 10 kJ/mol changes one 8-fold at 300 °C. The methods share their entropies, whose error can be tenfold too, and isn't in the spread.", "200 °C": {"log10_of_the_rate_per_s": {"ωB97M-V": -18.3, "PBE0-D3(BJ)": -17.3, "r²SCAN-D4": -16.1, "ωB97M(2)": -18.3, "CCSD(T)": -17.6}, "spread_across_methods_in_powers_of_ten": 2.2, "in_ωB97M-V": {"set_by": "the products' parting", "ΔH_kJ_per_mol": 326, "log10_of_the_prefactor_of_exp(−ΔH/RT)_per_s": 17.7}}, "300 °C": {"log10_of_the_rate_per_s": {"ωB97M-V": -12.0, "PBE0-D3(BJ)": -11.2, "r²SCAN-D4": -10.2, "ωB97M(2)": -12.1, "CCSD(T)": -11.5}, "spread_across_methods_in_powers_of_ten": 1.8, "in_ωB97M-V": {"set_by": "the products' parting", "ΔH_kJ_per_mol": 325, "log10_of_the_prefactor_of_exp(−ΔH/RT)_per_s": 17.6}}, "400 °C": {"log10_of_the_rate_per_s": {"ωB97M-V": -7.6, "PBE0-D3(BJ)": -7.0, "r²SCAN-D4": -6.1, "ωB97M(2)": -7.7, "CCSD(T)": -7.2}, "spread_across_methods_in_powers_of_ten": 1.5, "in_ωB97M-V": {"set_by": "the products' parting", "ΔH_kJ_per_mol": 324, "log10_of_the_prefactor_of_exp(−ΔH/RT)_per_s": 17.5}}}, "species": [{"species": "HfMeCl3", "name": "trichloro(methyl)hafnium", "formula": "CH3Cl3Hf", "spin": "singlet", "starts_relaxed": {"by the learned potential": 16, "by DFT, until clearly higher": 3}, "in_PBE0-D3(BJ)": {"bonds_to_the_centre": [{"ligand": "Me", "count": 1, "distances_Å": {"Hf–C": 2.162}, "bond_order": 0.93, "relaxed_force_constant_N_per_m": 221, "ligand's_intrinsic_charge_e": -0.33}, {"ligand": "Cl", "count": 3, "distances_Å": {"Hf–Cl": 2.313}, "bond_order": 1.06, "relaxed_force_constant_N_per_m": 250, "ligand's_intrinsic_charge_e": -0.33}], "angles_degrees": {"C–Hf–Cl": [106], "Cl–Hf–Cl": [113]}, "centre's_charge_e": {"intrinsic": 1.31, "Bader": 2.38}, "dipole_moment_D": 1.14, "highest_filled_level_eV": -8.65, "orbital_gap_eV": 6.94, "zero_point_energy_kJ_per_mol": 99.2, "entropy_at_298_K_J_per_mol_K": 393, "strongest_harmonic_infrared_bands_[cm⁻¹,km/mol]": [[385, 144], [516, 49], [525, 47], [1188, 24], [1407, 17]], "atoms_Å": "Hf 0.000 0.000 0.000; C -1.249 -1.338 -1.151; H -1.967 -0.778 -1.760; H -1.814 -2.009 -0.495; H -0.645 -1.955 -1.825; Cl -1.451 1.203 1.341; Cl 1.427 -1.365 1.205; Cl 1.099 1.315 -1.554"}}, {"species": "HfCl3", "name": "hafnium trichloride", "formula": "Cl3Hf", "spin": "doublet", "⟨S²⟩_in_ωB97M-V": 0.751, "starts_relaxed": {"by the learned potential": 16, "by DFT, until clearly higher": 5}, "in_PBE0-D3(BJ)": {"bonds_to_the_centre": [{"ligand": "Cl", "count": 3, "distances_Å": {"Hf–Cl": 2.307}, "bond_order": 1.06, "relaxed_force_constant_N_per_m": 251, "ligand's_intrinsic_charge_e": -0.33}], "angles_degrees": {"Cl–Hf–Cl": [120]}, "centre's_charge_e": {"intrinsic": 1.0, "Bader": 1.93}, "centre's_intrinsic_spin_population": 1.05, "dipole_moment_D": 0.0, "highest_filled_level_eV": -6.13, "orbital_gap_eV": 3.63, "zero_point_energy_kJ_per_mol": 8.3, "entropy_at_298_K_J_per_mol_K": 347, "strongest_harmonic_infrared_bands_[cm⁻¹,km/mol]": [[393, 173]], "atoms_Å": "Hf 0.000 0.000 0.000; Cl 0.525 -2.243 0.124; Cl -2.089 0.659 -0.722; Cl 1.567 1.585 0.594"}}, {"species": "Me", "name": "methyl radical", "formula": "CH3", "smiles": "[CH3]", "spin": "doublet", "⟨S²⟩_in_ωB97M-V": 0.753}], "run_times": ["search over shapes, conformers and spins, with the learned potential OrbMol-v2, 3 runs (4 to 8 atoms): 13 to 20 s each on 4 vCPUs (AMD EPYC).", "PBE0-D3(BJ) relaxations and vibrations, in the DFT code, 3 runs (4 to 8 atoms): 14 to 723 s each on 4 vCPUs (AMD EPYC, Intel Xeon).", "single points in four functionals, with PBE0's charges and bond orders, in the DFT code, 3 runs (4 to 8 atoms): 15 to 133 s each on 4 vCPUs (AMD EPYC).", "PBE0 single points without and with spin–orbit coupling, in the DFT code, 3 runs (4 to 8 atoms): 3 to 28 s each on 4 vCPUs (AMD EPYC).", "CCSD(T) in a triple-zeta basis, and MP2 in a quadruple-zeta one, in the DFT code (8 atoms): 56 s on 16 vCPUs (AMD EPYC).", "CCSD(T) in a triple-zeta basis, and MP2 in a quadruple-zeta one, in the DFT code (4 atoms): 118 s on 8 vCPUs (AMD EPYC).", "CCSD(T) in a triple-zeta basis, and MP2 in a quadruple-zeta one, in the DFT code (4 atoms): 4 s on 4 vCPUs (AMD EPYC).", "PBE0-D3(BJ) single points of the two unrelaxed fragments, in the DFT code (4 atoms): 15 s on 4 vCPUs (AMD EPYC)."]}